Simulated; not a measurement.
{"formula": "Ga2AsP", "space_group": "P-4m2", "property": "point defect", "of": {"defect": "As on P's site"}, "method": {"name": "r²SCAN supercell at one k-point, searched from several starting structures in PBEsol, corrected for its size, and set against HSE06's band edges", "program": "VASP 6.6.1, with our DFT code for the band edges and the permittivity, and pydefect 0.10.1 for the correction", "known_error": "This sort of defect wasn't checked systematically, but donors' levels deeper than 0.1 eV were 0.4 eV from measured ones on average, and anion vacancies' 0.6 eV; formation energies were 0.5 eV off for Schottky and Frenkel pairs, nearly all in halides, and a like calculation of neutral oxygen vacancies was 0.8 eV off."}, "notes": ["An electron that might trap itself beside it wasn't sought. Only the nearest neighbours are listed, so longer bonds may be left out.", "The remaining notes are on the crystal's structure and ground state.", "The gap in r²SCAN is typically 20 to 30% too narrow, by our tests."], "caution": "Some of these results are doubtful; see the notes after them.", "structure": {"cell": {"a": 3.929, "c": 5.559}, "sites": [["Ga", "2g", 0, 0.5, 0.2585], ["As", "1a", 0, 0, 0], ["P", "1c", 0.5, 0.5, 0.5]], "relaxed_in": "r²SCAN", "starting_structure": "an ordered model of a disordered alloy, made by putting other elements into a structure from the Materials Project or the Crystallography Open Database and relaxing it with the learned potential PET-OMat"}, "values": {"host_band_gap_eV": 1.89, "stable_charges": [0], "transition_levels": [], "formation_energy_with_fermi_level_at_valence_band_top_eV": {"0": 0.02}, "formation_energy_with_fermi_level_in_mid_gap_eV": 0.02, "growth_for_these_energies": {"favours_the_defect": "most", "chemical_potentials_from_elements_at_0_K_eV": {"As": 0.0, "P": -0.14}, "in_equilibrium_with": ["the phases into which the crystal would decompose, in its place", "solid GaAs from the Materials Project"]}}, "ground_state": {"method": "r²SCAN", "program": "our DFT code", "energy_above_hull_meV_per_atom": 8, "magnetic_order": "none"}, "notes_on_the_results": {"notes": ["Charges from +2 to −2 were calculated, in a supercell of 48 atoms whose images lie 10.4 Å apart. There, at one mean-value k-point, away from Γ, VASP relaxed 13 defect structures with PBEsol, and then, with r²SCAN, the best at each charge that the defect held. A relaxation stops, often at its first step in the second functional, once it is predicted to gain under 4 meV more in the first or 8 meV in the second, and that gain is counted. One that runs out of steps may have up to 50 meV left. The size correction (after Kumagai and Oba) uses a static permittivity of 12.3.", "Aligned by the mean electrostatic potential, HSE06's valence-band top lies 0.20 eV below r²SCAN's, and its conduction-band bottom 0.14 eV above r²SCAN's, whose gap is 1.55 eV with the supercell's settings. Unless it is said below, a deep level stays put while those edges move, so its depth changes by that edge's shift.", "The defect is neutral at every Fermi level, with no level in the gap.", "At a charge of 0, it has 4 Ga at 2.44 Å, where P had 4 Ga at 2.38 Å.", "These energies put the crystal 8 meV per atom above its competing phases of other formulas, which is within the functional's error, so it is taken as level with them, which narrows the chemical potentials' range or fixes them.", "With the Fermi level at the valence-band top, the formation energy is 2.11 eV at a charge of +2. By these runs that charge is never stable, and in a larger cell the defect may not keep it.", "Another form of this crystal is 4 meV per atom lower, so this one may be unstable to a distortion that this supercell can't hold."]}, "run_times": {"this_property": ["Our DFT code, r²SCAN single point (4 atoms, 96 k-points): 5 s on 4 vCPUs (AMD EPYC).", "Our DFT code, HSE06 single point with band energies (4 atoms, 108 k-points, bands at 1 k-point): 13 s on 16 vCPUs (AMD EPYC).", "Our DFT code, r²SCAN single point with band energies (4 atoms, 216 k-points, bands at 4 k-points): 7 s on 4 vCPUs (AMD EPYC).", "Our DFT code, r²SCAN DFPT Γ-point phonons, permittivity and Born charges with their ground state (4 atoms, 245 k-points, 1,183-point k-mesh for the density and further k-points of its own for the field's response): 41 s on 4 vCPUs (AMD EPYC).", "pydefect, finite-size charge corrections, 13 runs: 2 to 3 s each on 4 vCPUs (AMD EPYC), summing to 27 s.", "Its runs, timed or not, include those on the perfect crystal, and any on an element, but not those behind its hull of competing phases."]}}